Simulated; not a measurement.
{"formula": "NaTl3Cr2O8", "space_group": "P-3m1", "property": "effective masses", "method": {"name": "r²SCAN without spin–orbit coupling or phonons, as the bare bands' conductivity masses, averaged over each edge's carriers at 300 K", "program": "The DFT code and BoltzTraP2 26.3.1", "known_error": "In our tests against HSE06 with spin–orbit coupling, r²SCAN's mean masses were 8% off for the electrons of 12 semiconductors and 13% off for the holes of nine, which were mostly too light."}, "notes": ["A carrier's mass is the harmonic mean over directions.", "The distance to the next band is the least at one k-point, among the states within 0.1 eV of the edge.", "Spin–orbit coupling on its heavy atoms can change the masses markedly.", "The remaining notes are on the crystal's structure and ground state.", "In a chromate or an alkali metal's vanadate, the gap in r²SCAN can be too wide, as four were by 15 to 23% in our tests."], "structure": {"cell": {"a": 5.868, "c": 7.675}, "sites": [["Na", "1a", 0, 0, 0], ["Tl", "1b", 0, 0, 0.5], ["Tl", "2d", "1/3", "2/3", 0.1715], ["Cr", "2d", "1/3", "2/3", 0.7176], ["O", "2d", "1/3", "2/3", 0.5054], ["O", "6i", 0.1805, 0.8195, 0.791]], "relaxed_in": "r²SCAN", "starting_structure": "a calculated one from the Alexandria database"}, "values": {"electron_mass_mₑ": 2.0, "electron_masses_by_direction_mₑ": {"in the ab plane": 1.7, "along c": 2.9}, "electron_density_of_states_mass_mₑ": 3.2, "effective_density_of_conduction_states_at_300_K_per_cm3": 1.4e+20, "conduction_bottom_at": "A", "distance_to_the_next_conduction_band_eV": 0.0, "hole_mass_mₑ": 1.4, "hole_masses_by_direction_mₑ": {"in the ab plane": 1.7, "along c": 1.0}, "hole_density_of_states_mass_mₑ": 2.0, "effective_density_of_valence_states_at_300_K_per_cm3": 7.2e+19, "valence_top_at": "Γ", "distance_to_the_next_valence_band_eV": 0.3}, "ground_state": {"method": "r²SCAN", "program": "dft", "energy_above_hull_meV_per_atom": 0, "magnetic_order": "none"}, "notes_on_the_results": {"notes": ["Two bands meet at the conduction bottom, to within 5 meV."]}, "run_times": {"this_property": ["r²SCAN single point with band energies (14 atoms, 48 k-points, bands at 38 k-points): 18 s on 4 vCPUs (Intel Xeon).", "r²SCAN single point with band energies, 4 runs (14 atoms, 48 k-points): from 8 s (bands at 320 k-points) to 18 s (bands at 254 k-points) on 16 vCPUs, summing to 56 s.", "BoltzTraP2, band interpolation and Boltzmann transport (14 atoms, 7 bands, 485 irreducible k-points): 6 s on 4 vCPUs (AMD EPYC).", "Together these used 17 vCPU-minutes."]}}